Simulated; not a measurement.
{"material": "Ni₂Zn₁₁ with Pt on 2 of 4 Ni sites and Bi on 4 of 22 Zn sites", "family": "alloyed compounds of solder joints and wire bonds", "design": {"compound": "Ni2Zn11", "pad_additive": "Pt", "pad_percent": 40, "solder_additive": "Bi", "solder_percent": 20}, "formula": "NiPtZn9Bi2", "started_from": "a measured structure of the plain compound (Acta Chemica Scandinavica 22, 2743, 1968; Crystallography Open Database 1523926)", "space_group_of_that_start": "I-43m", "method": "r²SCAN, at 0 K, with the cell and atoms relaxed and without spin–orbit coupling", "check_against_measurements": {"summary": "For plain compounds the change of volume passed its check against diffraction, where differences between two missed by 1.6 percentage points (root mean square, 106 crystals), or 2.1 for those of Fe and Co (19). So did an additive's effect on it in alloys without Fe or Co, missing by 0.8 in 10 series. The heat was compared with calorimetry on 52 crystals, and on 11 additions, whose effects it missed by 3.7 kJ for each mole of atoms, against a bar of 2.5, and the energy above rivals is unchecked.", "properties": {"change of volume": {"bar": "missed, with an error in an additive's effect of 1.01 percentage points in alloys with Fe or Co, the only ones that missed, against a bar of 1 and 1.7 for predicting no change", "least_change_taken_as_resolved": "2.2 percentage points"}, "heat of reaction": {"bar": "missed, with an error in a change of 11 kJ for each mole of atoms, against a bar of 8 and 27 for predicting no change", "least_change_taken_as_resolved": "11.1 kJ/mol of atoms"}}}, "warnings": "The compound is in the lowest of the ordered structures that were tried, which isn't always the one that is known, and it may form only when hot or under pressure. Most measured compounds of Cu, Ni, Fe and Co give out more heat than is calculated, so a positive heat needn't mean that one doesn't form. The rivals are the elements and a list of binary compounds, calculated in the same way, with no solid solutions or ternary compounds. Phonons aren't tested.", "volume_change_on_forming_from_the_solid_elements_percent": -0.12, "heat_of_formation_kJ_per_mole_of_atoms": -5.36, "energy_above_its_rivals_kJ_per_mole_of_atoms": 13.61, "rivals_lowest_mixture_by_shares_of_the_atoms": {"Zn": 0.137, "Bi": 0.154, "Ni2Zn11": 0.5, "Pt7Zn12": 0.209}, "largest_move_of_an_atom_on_relaxing_angstrom": 2.45, "largest_strain_of_the_cells_shape_percent": 16.8, "passes_the_test_of_stability": false, "test_of_stability": "On relaxing, no atom moves by over 0.6 Å and the cell's shape strains by at most 12%. The crystal also lies at most 5 kJ for each mole of atoms above its rivals, or, if the compound without additives already lies above its own rivals, at most 5 kJ more than that.", "volume_cubic_angstrom_per_atom": 17.624, "density_g_per_cm3": 9.133, "structure_before_relaxing": {"cell_angstrom": [[8.4501, 0.0, 0.0], [-2.8167, 7.9668, 0.0], [-2.8167, -3.9834, 6.8995]], "symbols": ["Ni", "Ni", "Pt", "Pt", "Zn", "Zn", "Zn", "Zn", "Zn", "Bi", "Zn", "Zn", "Zn", "Bi", "Zn", "Zn", "Zn", "Zn", "Bi", "Zn", "Zn", "Bi", "Zn", "Zn", "Zn", "Zn"], "fractional_positions": [[0.3402, 0.3402, 0.3402], [0.6598, -0.0, -0.0], [-0.0, 0.0, 0.6598], [-0.0, 0.6598, -0.0], [0.7896, 0.7896, 0.7896], [0.2104, 0.0, 0.0], [0.0, 0.0, 0.2104], [0.0, 0.2104, 0.0], [-0.0, 0.356, 0.356], [0.644, 0.0, 0.644], [0.0, 0.644, 0.644], [0.356, 0.0, 0.356], [0.644, 0.644, 0.0], [0.356, 0.356, 0.0], [0.6494, 0.6494, 0.3862], [0.3506, 0.7368, 0.0], [0.2632, 0.2632, 0.6138], [0.7368, 0.3506, 0.0], [0.3862, 0.6494, 0.6494], [-0.0, 0.3506, 0.7368], [0.6138, 0.2632, 0.2632], [-0.0, 0.7368, 0.3506], [0.6494, 0.3862, 0.6494], [0.7368, 0.0, 0.3506], [0.2632, 0.6138, 0.2632], [0.3506, 0.0, 0.7368]]}, "structure_after_relaxing": {"cell_angstrom": [[8.8665, -0.1122, -0.9827], [-3.0958, 7.272, 0.3472], [-3.6459, -3.5895, 7.5472]], "symbols": ["Ni", "Ni", "Pt", "Pt", "Zn", "Zn", "Zn", "Zn", "Zn", "Bi", "Zn", "Zn", "Zn", "Bi", "Zn", "Zn", "Zn", "Zn", "Bi", "Zn", "Zn", "Bi", "Zn", "Zn", "Zn", "Zn"], "fractional_positions": [[0.33801, 0.30628, 0.28291], [0.69907, 0.11646, 0.11603], [0.02765, -0.00331, 0.66146], [0.03028, 0.58438, -0.02633], [0.76123, 0.65798, 0.90155], [0.09952, -0.0112, -0.03028], [-0.03237, 0.02863, 0.1664], [0.01335, 0.34706, 0.14398], [-0.05928, 0.4079, 0.42315], [0.67929, -0.00646, 0.60519], [0.01888, 0.67303, 0.70936], [0.27987, -0.04577, 0.27963], [0.61187, 0.87517, -0.14356], [0.40809, 0.40761, 0.01557], [0.681, 0.6275, 0.46632], [0.39296, 0.80569, 0.03836], [0.31296, 0.14128, 0.5954], [0.68268, 0.28154, -0.11138], [0.32905, 0.48671, 0.55517], [0.0437, 0.3643, 0.72584], [0.55131, 0.20919, 0.25065], [-0.03877, 0.73601, 0.32411], [0.64006, 0.35145, 0.59767], [0.8072, 0.00928, 0.35315], [0.35494, 0.63634, 0.25308], [0.36758, 0.01321, 0.8463]]}, "additives_sites": "One ordered arrangement, the lowest that the learned potential PET-MAD found on relaxing candidates. It also gave the starting volume.", "run_times": ["search of arrangements with the learned potential PET-MAD (26 atoms): 267 s on 16 vCPUs (Intel Xeon).", "r²SCAN relaxation of the cell (26 atoms): 4,846 s on 16 vCPUs (Intel Xeon).", "r²SCAN relaxation of the cell (26 atoms): 4,861 s on 60 vCPUs (Intel Xeon).", "r²SCAN bands in the DFT code (26 atoms): 139 s on 60 vCPUs (Intel Xeon)."]}